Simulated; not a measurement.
{"formula": "AcH2Br", "space_group": "P-3m1", "property": "electric field gradients and quadrupole couplings", "method": {"name": "r²SCAN+rVV10", "program": "dft", "known_error": "In our tests on 74 crystals, 83 quadrupole couplings of various elements lay typically 10% from the measured ones, and within 25% four times in five, though small ones can be far off."}, "notes": ["The gradients are for atoms at rest. Vzz is the tensor's principal value of largest size. A coupling is the size of eQVzz/h, for the isotope's tabulated quadrupole moment Q (Stone, IAEA, INDC(NDS)-0833, 2021). A site's number counts its element's sites in the structure's order.", "We haven't compared a gradient at Ac with measurement, so the known error doesn't cover it.", "Our tests had no ²H.", "The values leave out spin–orbit coupling.", "The remaining notes are on the crystal's structure and ground state.", "The gap in r²SCAN+rVV10 is typically 20 to 30% too narrow, by our tests."], "values": {"sites": {"Ac": {"Vzz_1e21_V_per_m2": 12.6, "asymmetry": 0.0}, "H1": {"Vzz_1e21_V_per_m2": -0.37, "asymmetry": 0.0, "isotope": "2H", "quadrupole_coupling_size_MHz": 0.026, "highest_NQR_line_MHz": 0.019}, "H2": {"Vzz_1e21_V_per_m2": 0.131, "asymmetry": 0.0, "isotope": "2H", "quadrupole_coupling_size_MHz": 0.009, "highest_NQR_line_MHz": 0.0068}, "Br": {"Vzz_1e21_V_per_m2": 0.25, "asymmetry": 0.0, "Vzz_axis": "along c (towards a neighbouring H)", "isotope": "79Br", "quadrupole_coupling_size_MHz": 1.86, "highest_NQR_line_MHz": 0.929}}}, "structure": {"cell": {"a": 4.219, "c": 10.735}, "sites": [["Ac", "2d", "1/3", "2/3", 0.1682], ["H", "2c", 0, 0, 0.1456], ["H", "2d", "1/3", "2/3", 0.9344], ["Br", "2d", "1/3", "2/3", 0.6432]], "relaxed_in": "r²SCAN+rVV10", "starting_structure": "a calculated one from the Alexandria database"}, "ground_state": {"method": "r²SCAN+rVV10", "program": "dft", "energy_above_hull_meV_per_atom": 0, "magnetic_order": "none"}, "notes_on_the_results": {"notes": ["By Löwdin's projections, Br's p orbital along the axis of Vzz holds 1.75 electrons, and the two across it 1.75 each on average. These counts move charge from anions to cations, so they compare only between sites with like neighbours, and to about 0.03 electron. In our tests an imbalance of under 0.2 electron followed the gradient poorly."]}, "run_times": {"this_property": ["r²SCAN+rVV10 single point with electric field gradients (8 atoms, 243 k-points): 10 s on 4 vCPUs (AMD EPYC).", "r²SCAN+rVV10 single point (8 atoms, 243 k-points): 24 s on 4 vCPUs (Intel Xeon).", "Together these used 2.3 vCPU-minutes."]}}